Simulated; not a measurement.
{"formula": "Mg2SnGeP4", "space_group": "I-4", "property": "point defect", "of": {"defect": "Ge on Sn's site"}, "method": {"name": "HSE06 supercell at one k-point, with the atoms held where r²SCAN left them after a search in PBEsol, and corrected for its size", "program": "VASP 6.6.1, with our DFT code for the band gap and the permittivities, and pydefect 0.10.1 for the correction", "known_error": "This sort of defect wasn't checked systematically, but donors' levels deeper than 0.1 eV were 0.3 eV from measured ones on average, and anion vacancies' 0.5 eV."}, "notes": ["Charges from +2 to −2 were calculated, in a supercell of 48 atoms whose images lie 10.8 Å apart. There, at one mean-value k-point, away from Γ, VASP relaxed 17 defect structures with PBEsol, and then, with r²SCAN, the best at each charge that the defect held. A relaxation stops, often at its first step in the second functional, once it is predicted to gain under 4 meV more in the first or 8 meV in the second, and that gain is counted. One that runs out of steps may have up to 50 meV left. The size correction (after Kumagai and Oba) uses a static permittivity of 10.5 to 11.1 by axis.", "An electron that might trap itself beside it wasn't sought. Only the nearest neighbours are listed, so longer bonds may be left out.", "The remaining notes are on the crystal's structure and ground state.", "The gap in r²SCAN is typically 20 to 30% too narrow, by our tests."], "values": {"host_band_gap_eV": 2.27, "stable_charges": [0], "transition_levels": []}, "structure": {"cell": {"a": 5.827, "c": 11.085}, "sites": [["Mg", "2a", 0, 0, 0], ["Mg", "2c", 0, 0.5, 0.25], ["Sn", "2b", 0, 0, 0.5], ["Ge", "2d", 0, 0.5, 0.75], ["P", "8g", 0.2329, 0.2652, 0.6309]], "relaxed_in": "r²SCAN", "starting_structure": "a calculated one from the Open Quantum Materials Database"}, "ground_state": {"method": "r²SCAN", "program": "our DFT code", "energy_above_hull_meV_per_atom": 7, "magnetic_order": "none"}, "notes_on_the_results": {"notes": ["VASP then ran HSE06 on two of the defect's structures and on the perfect cell, with the atoms held. Those are the states that were stable in r²SCAN or might become so, and the hybrid hasn't tested any other charge. The valence-band top is the perfect cell's highest level, moved by r²SCAN's step from its k-point to the true top, and the gap of 2.3 eV is HSE06's by our DFT code. These values leave out spin–orbit coupling, which hardly changes the ground state's gap.", "The defect is neutral at every Fermi level, with no level found in the gap. No positive state was found to be stable in the gap. No negative state was found to be stable in the gap (though the crossing (0/−1) lies only 0.29 eV inside the conduction band).", "Counting from the valence-band top, the study from r²SCAN's energies, in the same gap, has no level in the gap.", "At a charge of 0, it has 4 P at 2.36 Å, where Sn had 4 P at 2.52 Å."]}, "run_times": {"this_property": ["Our DFT code, r²SCAN single point (8 atoms, 4×4×4 k-mesh): 5 s on 4 vCPUs (Intel Xeon 6975P-C).", "Our DFT code, HSE06 single point with band energies (8 atoms, 4×4×4 k-mesh, bands at 2 k-points): 51 s on 16 vCPUs (AMD EPYC).", "Our DFT code, r²SCAN single point with band energies (8 atoms, 5×5×5 k-mesh, bands at 4 k-points): 8 s on 4 vCPUs (AMD EPYC).", "Our DFT code, r²SCAN DFPT Γ-point phonons, permittivity and Born charges with their ground state (8 atoms, 75 k-points, 7×7×7 k-mesh for the density and further k-points of its own for the field's response): 69 s on 4 vCPUs (AMD EPYC 9R45).", "pydefect, finite-size charge corrections, 19 runs: 2 to 3 s each on 4 vCPUs, summing to 40 s.", "Its runs, timed or not, include those on the perfect crystal, and the semilocal search for the defect's structures."]}}